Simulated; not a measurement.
{"reaction": "Sb(OH)3 → Sb(OH)2 + OH", "what": "Loss of OH from trihydroxoantimony as a radical, in the gas", "ligands": {"OH": "hydroxo"}, "about": "Each species is calculated as one uncharged molecule in vacuum, in its lowest form found, whatever its form in a real solid, liquid or vapour. Molecules are chosen to fill series, and some have never been made.", "series": ["Loss of OH from M(OH)3 as a radical, in the gas", "Loss of X from SbX3 as a radical, in the gas", "Loss of OH from Sb(OH)Z2 as a radical, in the gas", "Loss of OH from Sb(OH)ₙ as a radical, in the gas"], "method": {"program": "The DFT code, in Gaussian basis sets, with all electrons and scalar relativity (X2C).", "structures": "Shapes, conformers and spins were searched with the learned potential OrbMol-v2. The lowest few of each spin were then relaxed in PBE0-D3(BJ), which also gave the harmonic vibrations. That used x2c-TZVPPall on C and H, and the energies' basis on other atoms.", "energies": "Single points on those structures, each with a search for lower electronic states, in x2c-TZVPPall (quadruple zeta from K on) with added diffuse functions, and with no counterpoise correction. Open shells are unrestricted, and so is a singlet where that lowers it. Each species has the spin that is lowest in ωB97M-V, which is the main method. ωB97M(2) is a double hybrid.", "CCSD(T)": "On restricted Hartree–Fock orbitals, in x2c-TZVPPall, plus MP2's change on going to x2c-QZVPPall with added diffuse functions. Hf to Hg instead have cc-pwCVTZ-PP and cc-pwCVQZ-PP, with core potentials. The valence is correlated, with any shells just under it, and the rest is frozen. It isn't extrapolated to a complete basis.", "thermal_terms": "An ideal gas at 1 bar, of rigid rotors with PBE0-D3(BJ)'s unscaled harmonic vibrations. The entropy of modes under about 100 cm⁻¹ is damped by Grimme's formula. Only one conformer counts, so entropies and free energies of floppy molecules are rough. All the methods share these terms, and the spin–orbit shift.", "charges_and_bond_orders": "Intrinsic charges and spin populations come from the DFT code's own form of intrinsic atomic orbitals, and bond orders are Wiberg–Mayer indices in similar orbitals.", "spin_orbit_coupling": "Its shift is that of self-consistent two-component PBE0, in a triple-zeta basis with spin–orbit core potentials on heavy atoms. A light degenerate radical has its first-order lowering instead, and a free F, Cl or Br atom has its hydride's shift plus that lowering (an atom's from the DFT code's built-in PBE atom)."}, "check_against_measurements": "This reaction counts as unchecked, as the check had too few cases like it. On 36 measured main-group bond enthalpies (nearly all to H, halogens or alkyls, and none of them to Ga or In), ωB97M-V is off by a mean of 10 kJ/mol (3.1%), and passes the marks that were set beforehand.", "check_of_the_search": "Of 139 random reactions that were searched again, with 2.5 times the effort and other random starts, 0 of 263 species and 2 of 32 saddles came out over 4 kJ/mol lower. The largest fall in a barrier was 41 kJ/mol (13%). The reaction enthalpies moved by a mean of 0.1 kJ/mol (0.04%). That leaves out 1 whose repeat hadn't ended.", "products_less_reactants": {"enthalpy_at_298_K_kJ_per_mol": {"ωB97M-V": 376.5, "PBE0-D3(BJ)": 366.4, "r²SCAN-D4": 370.4, "ωB97M(2)": 383.7, "CCSD(T)": 377.6}, "agreement": "The 5 values agree on its sign. They span 17 kJ/mol, or 5% of ωB97M-V's.", "its_parts_kJ_per_mol": {"ωB97M-V electronic energy": 388.1, "spin–orbit shift": -2.2, "PBE0-D3(BJ) zero-point energy": -14.6, "heating to 298 K": 5.1}, "PBE0-D3(BJ)_entropy_at_298_K_J_per_mol_K": 156, "ωB97M-V_Gibbs_energy_at_1_bar_kJ_per_mol": {"298 K": 330, "500 K": 299, "700 K": 268}, "D3(BJ)_dispersion's_part_of_PBE0's_value_kJ_per_mol": 3.9}, "the_broken_bond_in_PBE0-D3(BJ)": {"ligand": "OH", "distances_Å": {"Sb–O": 1.962}, "bond_order": 0.75, "relaxed_force_constant_N_per_m": 315, "ligand's_intrinsic_charge_e": -0.5, "ligand's_Bader_charge_e": -0.65, "electronic_energy_to_part_the_unrelaxed_fragments_kJ_per_mol": 382, "their_relaxation_afterwards_kJ_per_mol": {"the rest": -5, "the ligand": 0}}, "ceilings_on_the_rate": {"method": "A rough ceiling, as no path was searched: the equilibrium constant, times the rate at which the two products would rejoin if every collision of hard spheres 5 Å across did so, and at most kT/h. A barrier to rejoining, a change of spin or the need to line up makes the real rate lower, perhaps by powers of ten. It's the forward rate alone, in the high-pressure limit, so a small molecule at a reactor's pressure can be far slower, and a surface far faster. The rates aren't checked against measurements, and an error of 10 kJ/mol changes one 8-fold at 300 °C. The methods share their entropies, whose error can be tenfold too, and isn't in the spread.", "200 °C": {"log10_of_the_rate_per_s": {"ωB97M-V": -23.4, "PBE0-D3(BJ)": -22.3, "r²SCAN-D4": -22.8, "ωB97M(2)": -24.2, "CCSD(T)": -23.6}, "spread_across_methods_in_powers_of_ten": 1.9, "in_ωB97M-V": {"set_by": "the products' parting", "ΔH_kJ_per_mol": 376, "log10_of_the_prefactor_of_exp(−ΔH/RT)_per_s": 18.1}}, "300 °C": {"log10_of_the_rate_per_s": {"ωB97M-V": -16.2, "PBE0-D3(BJ)": -15.3, "r²SCAN-D4": -15.7, "ωB97M(2)": -16.9, "CCSD(T)": -16.4}, "spread_across_methods_in_powers_of_ten": 1.6, "in_ωB97M-V": {"set_by": "the products' parting", "ΔH_kJ_per_mol": 376, "log10_of_the_prefactor_of_exp(−ΔH/RT)_per_s": 18.0}}, "400 °C": {"log10_of_the_rate_per_s": {"ωB97M-V": -11.2, "PBE0-D3(BJ)": -10.4, "r²SCAN-D4": -10.7, "ωB97M(2)": -11.8, "CCSD(T)": -11.3}, "spread_across_methods_in_powers_of_ten": 1.3, "in_ωB97M-V": {"set_by": "the products' parting", "ΔH_kJ_per_mol": 375, "log10_of_the_prefactor_of_exp(−ΔH/RT)_per_s": 17.9}}}, "species": [{"species": "Sb(OH)3", "name": "trihydroxoantimony", "formula": "H3O3Sb", "spin": "singlet", "starts_relaxed": {"by the learned potential": 32, "by DFT, until clearly higher": 3}, "in_PBE0-D3(BJ)": {"bonds_to_the_centre": [{"ligand": "OH", "count": 2, "distances_Å": {"Sb–O": 1.947}, "bond_order": 0.78, "relaxed_force_constant_N_per_m": 308, "ligand's_intrinsic_charge_e": -0.49}, {"ligand": "OH", "count": 1, "distances_Å": {"Sb–O": 1.962}, "bond_order": 0.75, "relaxed_force_constant_N_per_m": 315, "ligand's_intrinsic_charge_e": -0.5}], "angles_degrees": {"O–Sb–O": [89, 98, 99]}, "centre's_charge_e": {"intrinsic": 1.48, "Bader": 1.92}, "dipole_moment_D": 1.77, "highest_filled_level_eV": -8.13, "orbital_gap_eV": 7.11, "zero_point_energy_kJ_per_mol": 103.8, "entropy_at_298_K_J_per_mol_K": 347, "strongest_harmonic_infrared_bands_[cm⁻¹,km/mol]": [[295, 74], [605, 127], [624, 143], [837, 137], [3902, 78]], "atoms_Å": "Sb 0.000 0.000 0.000; O 0.508 -0.675 1.754; H 1.047 -0.055 2.253; O 1.794 0.507 -0.613; H 2.359 -0.226 -0.863; O -0.331 1.856 0.463; H 0.471 2.376 0.352"}}, {"species": "Sb(OH)2", "name": "dihydroxoantimony", "formula": "H2O2Sb", "spin": "doublet", "⟨S²⟩_in_ωB97M-V": 0.754, "starts_relaxed": {"by the learned potential": 32, "by DFT, until clearly higher": 3}, "in_PBE0-D3(BJ)": {"bonds_to_the_centre": [{"ligand": "OH", "count": 2, "distances_Å": {"Sb–O": 1.963}, "bond_order": 0.82, "relaxed_force_constant_N_per_m": 299, "ligand's_intrinsic_charge_e": -0.48}], "angles_degrees": {"O–Sb–O": [97]}, "centre's_charge_e": {"intrinsic": 0.96, "Bader": 1.26}, "centre's_intrinsic_spin_population": 0.92, "dipole_moment_D": 0.24, "highest_filled_level_eV": -5.68, "orbital_gap_eV": 3.16, "zero_point_energy_kJ_per_mol": 66.7, "entropy_at_298_K_J_per_mol_K": 320, "strongest_harmonic_infrared_bands_[cm⁻¹,km/mol]": [[303, 84], [600, 137], [625, 88], [819, 77], [3876, 156]], "atoms_Å": "Sb 0.000 0.000 0.000; O -0.750 0.983 -1.525; H -0.471 1.901 -1.557; O -0.694 1.164 1.419; H -1.619 1.390 1.294"}}, {"species": "OH", "name": "hydroxyl radical", "formula": "HO", "smiles": "[OH]", "spin": "doublet", "⟨S²⟩_in_ωB97M-V": 0.753}], "run_times": ["search over shapes, conformers and spins, with the learned potential OrbMol-v2, 3 runs (2 to 7 atoms): 14 to 34 s each on 4 vCPUs (AMD EPYC, Intel Xeon).", "PBE0-D3(BJ) relaxations and vibrations, in the DFT code, 3 runs (2 to 7 atoms): 5 to 263 s each on 4 vCPUs (AMD EPYC).", "single points in four functionals, with PBE0's charges and bond orders, in the DFT code, 3 runs (2 to 7 atoms): 8 to 73 s each on 4 vCPUs (AMD EPYC).", "PBE0 single points without and with spin–orbit coupling, in the DFT code, 3 runs (2 to 7 atoms): 4 to 24 s each on 4 vCPUs (AMD EPYC).", "CCSD(T) in a triple-zeta basis, and MP2 in a quadruple-zeta one, in the DFT code, 2 runs (5 to 7 atoms): 25 to 37 s each on 8 vCPUs (AMD EPYC).", "CCSD(T) in a triple-zeta basis, and MP2 in a quadruple-zeta one, in the DFT code (2 atoms): 3 s on 4 vCPUs (AMD EPYC).", "PBE0-D3(BJ) single points of the two unrelaxed fragments, in the DFT code (5 atoms): 8 s on 4 vCPUs (AMD EPYC)."]}